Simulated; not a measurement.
{"formula": "LaAu2Sn3", "space_group": "C2/m", "property": "plasma frequency and Fermi velocity", "method": {"name": "r²SCAN", "program": "The DFT code and BoltzTraP2 26.3.1", "known_error": "In our tests on 28 metals, its plasma frequencies missed the measured ones by 13% in the median and were mostly too high, most of all in the magnets Fe and FeSn, at 1.7 and 2.6 times the measured."}, "notes": ["BoltzTraP2 interpolated the bands from 4057 irreducible k-points. The sums over the Fermi surface are at 300 K, without spin–orbit coupling. The plasma frequency is Drude's, unscreened. All electrons are taken to have one mean free path λ, which isn't calculated. Correlations that make electrons heavier are left out.", "The remaining notes are on the crystal's structure and ground state.", "r²SCAN puts grey tin, the reference for Sn, about 0.1 eV per atom too far below white tin, the metal (against the real difference in Mehl et al., arXiv:2010.07168). So a metal's formation energy can be about 0.1 eV too high for each Sn atom, as our fit to measured intermetallics also finds, with a wide scatter. That changes its energy above the hull only where elemental Sn is a competing phase."], "structure": {"cell": {"a": 16.054, "b": 4.859, "c": 9.046, "beta": 120.67}, "sites": [["La", "4i", 0.1372, 0, 0.1784], ["Au", "4i", 0.1862, 0, 0.6114], ["Au", "4i", 0.4807, 0, 0.1386], ["Sn", "4i", 0.0343, 0, 0.6959], ["Sn", "4i", 0.281, 0, 0.9637], ["Sn", "4i", 0.3506, 0, 0.5489]], "relaxed_in": "r²SCAN", "starting_structure": "a calculated one from the Alexandria database"}, "values": {"plasma_frequency_eV": 2.87, "rms_fermi_velocity_1e5_m_per_s": 5.15, "resistivity_times_mean_free_path_1e-16_ohm_m2": 32.5, "lowest_plasma_frequency_eV": 2.39, "highest_plasma_frequency_eV": 3.1, "resistivity_times_mean_free_path_along_best_axis_1e-16_ohm_m2": 28.4, "resistivity_times_mean_free_path_along_worst_axis_1e-16_ohm_m2": 43.1}, "ground_state": {"method": "r²SCAN", "program": "dft", "energy_above_hull_meV_per_atom": 61, "magnetic_order": "none"}, "notes_on_the_results": {"notes": ["The plasma frequency is 3.10 eV along b, 3.06 at 9° from a and 2.39 at 9° from the normal to the ab plane, with a root mean square of 2.87. On their own k-mesh, these sums have 0.30 states per eV and atom at the Fermi level.", "The resistivity times λ is 28.4 × 10⁻¹⁶ Ω m² along b, 29.4 at 12° from a and 43.1 at 12° from the normal to the ab plane, with a harmonic mean of 32.5."]}, "run_times": {"this_property": ["r²SCAN single point with band energies, 12 runs (12 atoms, 189 k-points): from 15 s (bands at 72 k-points) to 88 s (bands at 1,352 k-points) on 16 vCPUs, summing to 11 min.", "BoltzTraP2, band interpolation and Boltzmann transport, 4 runs (12 atoms, 6 bands): from 3 s (72 irreducible k-points) to 12 s (1,528 irreducible k-points) on 4 vCPUs (AMD EPYC), summing to 22 s.", "BoltzTraP2, band interpolation and Boltzmann transport (12 atoms, 6 bands, 4,057 irreducible k-points): 37 s on 32 vCPUs (AMD EPYC).", "Together these used 3.4 vCPU-hours."]}}